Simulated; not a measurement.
{"material": "amorphous As₃₂Ge₃₂Se₃₆", "family": "selector and phase-change alloys", "design": {"base": "Se", "second": "Ge", "second_percent": 32, "third": "As", "third_percent": 32, "fourth": null, "fourth_percent": 0}, "nominal_atomic_percent": {"As": 32.0, "Ge": 32.0, "Se": 36.0}, "method": "One cell of this glass, which learned potentials quenched from the melt and DFT then relaxed. One cell's values scatter about the glass's. The melts were cooled under a load, which was chosen to bring six trial glasses near their measured densities. So fast a quench leaves more disorder than a real glass has, and the composition may really crystallise or unmix. VASP then calculated the cells in r²SCAN+rVV10 at one k-point, without spin. A cell counts as relaxed if no force is over 0.15 eV/Å. A learned potential proposes how the ions follow a strain or a field, and directions in which it slides are pinned. That can leave one cell's modulus a fifth too high. The moduli are Voigt's averages, an upper bound. Neighbours are counted within 0.4 Å of the sum of their covalent radii but not across four-membered rings, and their means are over the atoms. The mean bond length averages each kind of bond's median. The formation energy is from the elements' crystals and molecules, whose runs had their own cutoff and k-meshes, with no correction. The electrons' responses are plain r²SCAN's. The spectrum is of independent electrons on a finer mesh, with the empty bands raised by HSE06's shift. Tauc's line is fitted where α is 100,000 to 400,000 per cm. The index is at 1550 nm, from that spectrum alone. The index leaves out the defects' absorption, below the Tauc gap or under 0.25 eV in r²SCAN. A nearly gapless cell's index can be a fifth from the others'.", "check_against_measurements": {"summary": "Against measurements on chalcogenide films and glasses, this method's mean error, and its root-mean-square error in a change, were: density 3% low and 4% (32 cases, and 1 with no value); Young's modulus 14% low and 20% (32 cases); index 7% high and 11% (18 cases); dielectric constant κ 4% high and 24% (8 cases, and 2 with no value); Tauc gap 22% low and 29% (27 cases). Over amorphous materials of all sorts, they were 1% high and 2% for 50 bond lengths, and 1% high and 13% for 53 coordination numbers. Between like materials the Tauc gap did no better than predicting no change. There were too few cases to judge dielectric constant κ. No formation energy or thermal conductivity was compared.", "properties": {"density": {"bar": "met", "least_change_taken_as_resolved": "10%"}, "Young's modulus": {"bar": "missed, with an error in a change of 20%, against a bar of 13% and 44% for predicting no change", "least_change_taken_as_resolved": "22%"}, "refractive index": {"bar": "missed, with an error in a change of 11%, against a bar of 3.5% and 22% for predicting no change", "least_change_taken_as_resolved": "13%"}, "mean bond length": {"bar": "missed, with an error in a change of 2.7% among films, against a bar of 2% and 22% for predicting no change", "least_change_taken_as_resolved": "4%"}, "mean coordination number": {"bar": "missed, with an error in a change of 13% (15% among films), against a bar of 10% and 69% for predicting no change", "least_change_taken_as_resolved": "17%"}}, "failed": {"Tauc gap, between like materials": "an error in a change of 29%, against a bar of 9% and 24% for predicting no change"}}, "atoms_in_the_cell": {"As": 32, "Ge": 32, "Se": 36}, "density_g_per_cm3": 4.543, "youngs_modulus_gpa": 27.214, "mean_coordination": 2.96, "mean_bond_length_angstrom": 2.441, "formation_energy_ev_per_atom": -0.055, "bulk_modulus_gpa": 19.756, "shear_modulus_gpa": 10.711, "failures": [], "structure_from_the_learned_potential": {"cubic_cell_side_angstrom": 13.913, "positions_angstrom": {"As": [[3.737, 13.091, 3.258], [13.187, 5.099, 3.841], [11.041, 9.122, 8.585], [6.068, 7.287, 1.514], [12.372, 1.777, 4.949], [1.894, 8.029, 5.509], [3.216, 8.047, 12.735], [6.428, 6.567, 10.791], [4.946, 6.561, 8.744], [5.415, 2.279, 3.472], [1.09, 6.947, 10.274], [12.66, 13.109, 11.955], [13.678, 9.629, 12.88], [9.265, 5.809, 3.276], [5.33, 0.222, 4.856], [13.104, 2.815, 2.806], [2.245, 11.361, 10.253], [11.064, 12.0, 13.502], [3.716, 5.657, 12.951], [12.478, 10.49, 0.903], [3.636, 1.322, 2.008], [4.238, 12.263, 11.296], [13.489, 3.732, 7.862], [12.016, 4.101, 5.853], [13.181, 10.211, 9.0], [13.416, 8.724, 5.315], [8.683, 6.921, 9.811], [2.468, 9.225, 7.618], [3.176, 8.059, 9.623], [12.229, 7.453, 7.124], [9.225, 8.185, 3.995], [1.828, 11.881, 6.485]], "Ge": [[10.34, 5.953, 6.168], [1.71, 2.573, 3.012], [13.507, 10.827, 6.611], [7.727, 13.331, 5.285], [7.837, 3.689, 11.848], [9.569, 5.566, 11.656], [6.984, 5.593, 5.184], [2.459, 4.996, 10.908], [4.482, 2.499, 5.813], [1.646, 2.742, 11.542], [0.191, 6.064, 8.146], [12.173, 12.332, 9.73], [10.014, 1.272, 4.245], [1.64, 13.103, 8.597], [4.333, 0.532, 10.322], [0.787, 11.767, 12.22], [9.204, 1.058, 0.761], [5.664, 8.679, 5.543], [9.077, 5.105, 8.194], [1.452, 8.613, 0.431], [8.116, 6.05, 0.987], [7.114, 11.8, 0.171], [0.54, 11.737, 1.663], [7.357, 9.022, 2.599], [7.054, 0.759, 11.996], [1.863, 5.025, 0.521], [10.111, 11.159, 7.336], [5.415, 8.705, 13.528], [11.972, 3.538, 9.805], [6.293, 11.754, 9.835], [1.853, 13.58, 4.736], [13.326, 1.638, 10.906]], "Se": [[9.771, 2.962, 9.127], [4.026, 4.413, 9.23], [0.688, 3.066, 13.732], [9.63, 7.135, 13.451], [1.978, 2.036, 5.397], [2.955, 1.135, 8.499], [1.835, 9.874, 2.449], [4.961, 10.908, 0.441], [9.339, 12.976, 3.587], [11.262, 13.83, 1.123], [11.517, 6.158, 2.45], [7.824, 11.348, 6.641], [5.784, 10.297, 3.83], [7.955, 7.874, 6.06], [13.36, 0.312, 8.693], [3.845, 1.952, 12.17], [7.869, 12.208, 11.863], [6.946, 4.445, 7.355], [2.737, 4.72, 2.724], [4.759, 9.945, 7.336], [6.559, 0.529, 9.43], [1.798, 12.987, 0.077], [9.942, 12.679, 9.177], [11.95, 5.453, 11.198], [9.274, 2.721, 2.45], [11.628, 11.976, 5.703], [8.709, 10.381, 1.17], [7.106, 4.06, 0.235], [13.803, 13.279, 3.397], [9.449, 1.676, 12.357], [6.613, 8.909, 11.459], [7.004, 0.079, 1.101], [0.143, 6.652, 0.664], [8.584, 1.453, 6.162], [1.728, 5.824, 6.372], [4.72, 6.626, 4.972]]}}, "structure_relaxed_by_dft": {"cubic_cell_side_angstrom": 14.036, "positions_angstrom": {"As": [[3.095, 12.924, 3.236], [13.212, 5.169, 4.053], [11.076, 9.347, 8.824], [6.134, 7.325, 1.525], [12.564, 1.556, 4.782], [1.821, 8.172, 5.513], [3.33, 7.978, 12.758], [6.423, 6.63, 10.86], [4.991, 6.711, 8.78], [5.352, 1.701, 3.37], [1.17, 7.04, 10.375], [12.829, 13.191, 12.263], [13.849, 9.714, 13.154], [9.323, 5.876, 3.353], [5.321, 13.933, 5.074], [13.225, 2.966, 2.861], [2.242, 11.49, 10.252], [11.443, 11.936, 13.883], [3.85, 5.601, 12.999], [13.104, 10.704, 1.213], [3.373, 1.0, 2.025], [4.261, 12.362, 11.29], [13.437, 3.933, 7.766], [11.825, 4.225, 5.897], [13.222, 10.434, 9.188], [13.445, 8.91, 5.511], [8.684, 6.99, 9.889], [2.462, 9.358, 7.603], [3.195, 8.221, 9.634], [12.264, 7.694, 7.338], [9.239, 8.263, 4.077], [1.7, 12.132, 6.635]], "Ge": [[10.478, 6.231, 6.321], [1.701, 2.564, 3.073], [13.552, 11.018, 6.799], [7.773, 13.605, 5.431], [7.953, 3.726, 11.936], [9.648, 5.641, 11.731], [6.912, 5.671, 5.208], [2.511, 5.038, 10.963], [4.712, 2.315, 5.73], [1.633, 2.792, 11.508], [0.126, 6.218, 8.26], [12.245, 12.539, 10.01], [10.178, 1.162, 4.155], [1.542, 13.35, 8.759], [4.374, 0.547, 10.381], [0.809, 11.789, 12.274], [9.337, 0.983, 0.709], [5.638, 8.846, 5.514], [9.138, 5.221, 8.236], [1.56, 8.478, 0.32], [8.214, 6.098, 1.014], [7.285, 11.799, 0.121], [1.32, 11.833, 1.721], [7.394, 9.093, 2.617], [7.173, 0.602, 12.116], [2.005, 4.947, 0.484], [10.155, 11.359, 7.502], [5.468, 8.738, 13.663], [12.088, 3.66, 9.798], [6.367, 11.876, 9.84], [1.523, 13.797, 4.877], [13.273, 1.839, 11.161]], "Se": [[9.839, 3.093, 9.214], [4.06, 4.559, 9.203], [0.793, 3.038, 13.773], [9.718, 7.17, 13.574], [2.103, 2.072, 5.464], [3.0, 1.141, 8.544], [2.36, 9.668, 2.195], [5.098, 10.987, 0.391], [9.305, 13.029, 3.689], [11.413, 13.951, 1.172], [11.593, 6.259, 2.578], [7.884, 11.575, 6.812], [5.867, 10.466, 3.818], [7.857, 7.974, 6.091], [13.394, 0.422, 8.942], [3.888, 2.027, 12.166], [8.022, 12.206, 11.931], [7.022, 4.487, 7.374], [2.904, 4.609, 2.683], [4.714, 10.16, 7.281], [6.633, 0.471, 9.513], [2.093, 13.007, 13.831], [10.036, 12.888, 9.336], [11.999, 5.623, 11.172], [9.396, 2.652, 2.399], [11.678, 12.14, 5.854], [8.832, 10.377, 1.192], [7.228, 4.101, 0.207], [13.585, 13.702, 3.57], [9.538, 1.649, 12.424], [6.658, 8.951, 11.593], [7.161, 13.996, 1.069], [0.256, 6.539, 0.633], [8.925, 1.535, 6.15], [1.57, 5.995, 6.388], [4.628, 6.806, 5.024]]}}, "run_times": ["melt and quench on a learned NEP in LAMMPS, and an anneal on PET-MAD-S 1.6, 6 runs (100 atoms): 907 to 1,303 s each on 4 vCPUs (AMD EPYC).", "r²SCAN+rVV10 relaxation in VASP, 6 runs (100 atoms): 483 to 2,891 s each on 16 vCPUs (AMD EPYC, Intel Xeon).", "r²SCAN response to a field in VASP, with no result: 60 s on 16 vCPUs (Intel Xeon).", "r²SCAN+rVV10 elastic constants in VASP, 6 runs (100 atoms): 678 to 1,412 s each on 16 vCPUs (AMD EPYC, Intel Xeon).", "HSE06 levels in VASP, 4 runs (100 atoms): 113 to 222 s each on 16 vCPUs (AMD EPYC, Intel Xeon).", "r²SCAN optical spectrum in VASP, 4 runs (100 atoms): 485 to 681 s each on 16 vCPUs (AMD EPYC, Intel Xeon).", "r²SCAN response to a field in VASP, 3 runs (100 atoms): 2,149 to 2,646 s each on 16 vCPUs (AMD EPYC, Intel Xeon).", "r²SCAN+rVV10 force constants in VASP, 3 runs (100 atoms): 454 to 637 s each on 16 vCPUs (AMD EPYC, Intel Xeon)."]}